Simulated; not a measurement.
{"formula": "ZrSiS", "space_group": "P4/nmm", "property": "a first look at the phonon spectrum and its stability", "method": {"name": "harmonic phonons in a learned potential, starting from the crystal as relaxed in r²SCAN", "program": "the learned potential PET-OMAD", "settings": {"potential": "PET-OMAD"}, "run_in": "PET-OMAD", "by_quantity": ["standard entropy: PET-OMAD, harmonic, on a structure that the potential relaxed and DFT didn't, at 298 K", "heat capacity: PET-OMAD, harmonic, at constant volume, on a structure that the potential relaxed and DFT didn't, at 298 K", "highest phonon at Γ without LO–TO splitting: PET-OMAD, harmonic, on a structure that the potential relaxed and DFT didn't"], "in_general": "The potential, and not DFT, relaxes the crystal. Force constants come from moving each atom in a supercell. A potential has no electric fields or spins, so the LO–TO splitting is missing. In PET-MAD, 14 of 217 non-magnetic crystals known at room temperature have imaginary modes, and nine in ten of the stable ones' entropies lie within 8% of measured ones (CRC Handbook; Robie and Hemingway, 1995). The potential gives the forces, and no DFT is run. Our own scripts relax the crystal, and find the force constants and frequencies at the calculated wavevectors. phonopy interpolates, and the scripts sum over its modes."}, "notes": ["Dispersion: every mode's frequency in cm⁻¹ along three lines from Γ, in the reciprocal axes of the conventional cell, up to the wave that doubles the primitive cell. A point with * is interpolated."], "values": {"has_no_imaginary_phonon_by_a_learned_potential": true, "lowest_optical_phonon_at_Γ_(negative_if_imaginary)_by_a_learned_potential_in_cm⁻¹": 129, "highest_phonon_at_Γ_without_the_LO_shift_by_a_learned_potential_in_cm⁻¹": 358, "lowest_phonon_among_the_waves_that_double_the_cell_(negative_if_imaginary)_by_a_learned_potential_in_cm⁻¹": 69, "most_imaginary_phonon_(negative_or_0_if_there_is_none)_by_a_learned_potential_in_cm⁻¹": 0, "top_of_the_phonon_spectrum_by_a_learned_potential_in_cm⁻¹": 394, "mean_phonon_frequency_by_a_learned_potential_in_cm⁻¹": 250, "ratio_of_the_lowest_phonon_gap's_upper_edge_to_its_lower_(1_if_there_is_no_gap)_by_a_learned_potential": 1, "zero-point_energy_by_a_learned_potential_in_meV_per_atom": 46.5, "vibrational_entropy_at_298_K_by_a_learned_potential_in_J/(K·mol_of_atoms)": 23.4, "harmonic_heat_capacity_at_298_K_by_a_learned_potential_in_J/(K·mol_of_atoms)": 21.9}, "structure": {"origin_choice": 2, "cell": {"a": 3.549, "c": 8.145}, "sites": [["Zr", "2c", 0.25, 0.25, 0.2684], ["Si", "2a", 0.75, 0.25, 0], ["S", "2c", 0.25, 0.25, 0.6228]], "relaxed_in": "r²SCAN", "starting_structure": "a measured one from the Crystallography Open Database"}, "notes_on_the_results": {"notes": ["Harmonic phonons in the learned potential PET-OMAD, which learned PBEsol, from moving each atom in a supercell at least 14 Å across. The potential itself relaxed the crystal, to 16.56 Å³ per atom, and every value here is for that structure, which DFT didn't relax.", "Stability: no mode is imaginary at the wavevectors that were calculated, and the interpolation finds none between them, though it can miss a weak instability to a uniform strain.", "At Γ the optical modes are at 129 (×2), 190 (×2), 202, 279 (×2), 282, 289, 290, 309 (×2), 321 and 358 (×2) cm⁻¹. The whole spectrum's top is 394 cm⁻¹.", "On the zone's boundary, where a wave doubles the cell, the lowest mode at each point is 69 cm⁻¹ at Z, 152 cm⁻¹ at M, 153 cm⁻¹ at R, 160 cm⁻¹ at A and 164 cm⁻¹ at X. The softest has 63% of its kinetic energy on Zr, 26% on Si and 11% on S, and moves the atoms mostly perpendicular to c. Si moves furthest.", "The spectrum has no gap wider than 6 cm⁻¹.", "The mean frequency is 250 cm⁻¹. By element it is 180 for Zr, 299 for Si and 270 for S. At 298 K the root-mean-square displacement along one axis, averaged over all directions, is 0.061 Å for Zr, 0.068 Å for Si and 0.068 Å for S.", "The zero-point energy is 46.5 meV per atom, and the vibrational free energy, with it, is 15 meV per atom at 298 K, −86 at 600 K and −279 at 1000 K. At 298 K the entropy is 23.4 and the heat capacity at constant volume 21.9 J/(K·mol of atoms), which is 88% of 3R. These leave out anharmonicity, thermal expansion and any part of the electrons or spins.", "Along (ζ, 0, 0), ζ = 0: 0 (×3), 129 (×2), 190 (×2), 202, 279 (×2), 282, 289, 290, 309 (×2), 321, 358 (×2); ζ = 1/8*: 46, 57, 78, 135, 138, 186, 202, 222, 276, 277, 277, 287, 296, 305, 314, 319, 360, 364; ζ = 1/4: 92, 109, 141, 150, 159, 184, 233, 260, 264, 265, 271, 289, 293, 310, 317, 323, 359, 374; ζ = 3/8*: 135, 150, 166, 172, 181, 187, 247, 249, 262, 275, 277, 292, 312, 312, 323, 330, 344, 371; ζ = 1/2: 164 (×2), 170 (×2), 194 (×2), 240 (×2), 264 (×2), 304 (×2), 313 (×2), 330 (×2), 350 (×2).", "Along (ζ, ζ, 0), ζ = 0: as above; ζ = 1/8*: 60, 65, 116, 136, 150, 188, 196, 247, 270, 272, 277, 293, 294, 307, 313, 318, 360, 366; ζ = 1/4: 107, 125, 152, 177, 179, 191, 202, 253, 255, 276, 299, 300, 307, 316, 320, 326, 332, 380; ζ = 3/8*: 140, 165, 167, 168, 180, 188, 206, 248, 258, 261, 273, 283, 303, 310, 327, 332, 386, 391; ζ = 1/2: 152 (×2), 174 (×2), 182 (×2), 202 (×2), 268 (×2), 272 (×2), 303 (×2), 336 (×2), 393 (×2).", "Along (0, 0, ζ), ζ = 0: as above; ζ = 1/8*: 20 (×2), 33, 125 (×2), 191 (×2), 197, 279 (×2), 281, 290, 290, 309 (×2), 321, 358 (×2); ζ = 1/4*: 40 (×2), 65, 116 (×2), 183, 194 (×2), 278 (×3), 290, 291, 309 (×2), 323, 358 (×2); ζ = 3/8*: 58 (×2), 95, 102 (×2), 163, 197 (×2), 276, 278 (×2), 290, 292, 310 (×2), 324, 358 (×2); ζ = 1/2: 69 (×2), 93 (×2), 113, 148, 198 (×2), 276, 277 (×2), 290, 292, 310 (×2), 325, 358 (×2)."]}, "run_times": {"this_calculation": ["The learned potential PET-OMAD, relaxation, and finite-displacement phonons in a supercell (192 atoms, 36 displacements): 29 s on 4 vCPUs (AMD EPYC).", "phonopy, phonon spectrum and thermal properties from given force constants (6 atoms): 2 s on 4 vCPUs (AMD EPYC).", "phonopy, phonon dispersion from given force constants (6 atoms): 1 s on 4 vCPUs (AMD EPYC).", "Together these used 2.1 vCPU-minutes."]}}